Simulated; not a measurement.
{"formula": "MoNi3Zn2", "space_group": "P4/mmm", "property": "plasma frequency and Fermi velocity", "method": {"name": "r²SCAN", "program": "The DFT code and BoltzTraP2 26.3.1", "known_error": "In our tests on 28 metals, its plasma frequencies missed the measured ones by 13% in the median and were mostly too high, most of all in the magnets Fe and FeSn, at 1.7 and 2.6 times the measured."}, "notes": ["BoltzTraP2 interpolated the bands from 275 irreducible k-points. The sums over the Fermi surface are at 300 K, without spin–orbit coupling. The plasma frequency is Drude's, unscreened. All electrons are taken to have one mean free path λ, which isn't calculated. Correlations that make electrons heavier are left out."], "structure": {"cell": {"a": 2.652, "c": 10.235}, "sites": [["Mo", "1a", 0, 0, 0], ["Ni", "1d", 0.5, 0.5, 0.5], ["Ni", "2h", 0.5, 0.5, 0.1782], ["Zn", "2g", 0, 0, 0.3404]], "relaxed_in": "r²SCAN", "starting_structure": "a calculated one from the Alexandria database"}, "values": {"plasma_frequency_eV": 5.01, "rms_fermi_velocity_1e5_m_per_s": 4.64, "resistivity_times_mean_free_path_1e-16_ohm_m2": 10.1, "lowest_plasma_frequency_eV": 4.65, "highest_plasma_frequency_eV": 5.17, "resistivity_times_mean_free_path_along_best_axis_1e-16_ohm_m2": 9.41, "resistivity_times_mean_free_path_along_worst_axis_1e-16_ohm_m2": 11.7}, "ground_state": {"method": "r²SCAN", "program": "dft", "energy_above_hull_meV_per_atom": 17, "magnetic_order": "none"}, "notes_on_the_results": {"notes": ["The plasma frequency is 5.17 eV in the ab plane and 4.65 along c, with a root mean square of 5.01. On their own k-mesh, these sums have 0.53 states per eV and atom at the Fermi level.", "The resistivity times λ is 9.41 × 10⁻¹⁶ Ω m² in the ab plane and 11.7 along c, with a harmonic mean of 10.1."]}, "run_times": {"this_property": ["r²SCAN single point with band energies, 3 runs (6 atoms, 676 k-points): from 12 s (bands at 110 k-points) to 24 s (bands at 320 k-points) on 4 vCPUs (AMD EPYC), summing to 56 s.", "BoltzTraP2, band interpolation and Boltzmann transport, 2 runs (6 atoms, 8 bands): 8 s (110 irreducible k-points) and 10 s (275 irreducible k-points) on 4 vCPUs (AMD EPYC).", "Together these used 4.9 vCPU-minutes."]}}